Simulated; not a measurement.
{"formula": "RbLiDy2O4", "space_group": "Cmcm", "property": "effective masses", "method": {"name": "r²SCAN without spin–orbit coupling or phonons, as the bare bands' conductivity masses, averaged over each edge's carriers at 300 K", "program": "Our DFT code and BoltzTraP2 26.3.1"}, "notes": ["A carrier's mass is the harmonic mean over directions.", "The distance to the next band is the least at one k-point, among the states within 0.1 eV of the edge.", "Real 4f levels, which are left out, can lie within the gap, and then take the place of a band edge.", "Coordinates of k are in the reciprocal axes of the conventional cell.", "The remaining notes are on the crystal's structure and ground state.", "Dy is calculated as trivalent, with its 4f electrons held in the core, so their moment and levels are left out. Its PAW file is pslibrary's, regenerated with an added f projector that was set by agreement with VASP.", "The gap in r²SCAN is usually too narrow, but the 4f levels that are left out, above all Pr's and Tb's, can really lie inside a wide gap, and make the real one narrower still."], "caution": "Some of these results are doubtful; see the notes after them.", "structure": {"cell": {"a": 3.45, "b": 11.622, "c": 11.594}, "sites": [["Rb", "4c", 0, 0.0997, 0.25], ["Li", "4c", 0, 0.8186, 0.25], ["Dy", "8f", 0, 0.3655, 0.0584], ["O", "4a", 0, 0, 0], ["O", "4c", 0, 0.3981, 0.25], ["O", "8f", 0, 0.2503, 0.5997]], "relaxed_in": "r²SCAN", "starting_structure": "a calculated one from the Alexandria database"}, "values": {"electron_mass_mₑ": 0.74, "electron_masses_by_direction_mₑ": {"along a": 0.42, "along b": 0.96, "along c": 1.5}, "electron_density_of_states_mass_mₑ": 0.82, "effective_density_of_conduction_states_at_300_K_per_cm3": 1.9e+19, "conduction_bottom_at": "zone-boundary point k = (0, 1, 0)", "distance_to_the_next_conduction_band_eV": 0.18, "hole_mass_mₑ": 4.8, "hole_masses_by_direction_mₑ": {"along c": 2.6, "along a": 5.2, "along b": 21}, "hole_density_of_states_mass_mₑ": 7.8, "effective_density_of_valence_states_at_300_K_per_cm3": 5.5e+20, "valence_top_at": "near k = (0, 1, 0.22)", "distance_to_the_next_valence_band_eV": 0.0}, "ground_state": {"method": "r²SCAN", "program": "our DFT code", "energy_above_hull_meV_per_atom": 0, "magnetic_order_without_4f_moments": "none"}, "notes_on_the_results": {"on_the_method": {"known_error": "We have no test on bands as narrow as its holes', whose masses depend strongly on the functional, and whose real carriers often hop as small polarons."}}, "run_times": {"this_property": ["Our DFT code, r²SCAN single point with band energies, 6 runs (16 atoms, 48 k-points): from 9 s (bands at 54 k-points) to 20 s (bands at 320 k-points) on 16 vCPUs (Intel Xeon), summing to 93 s.", "Our DFT code, r²SCAN single point with band energies (16 atoms, 48 k-points, bands at 1 k-point): 16 s on 4 vCPUs (Intel Xeon).", "BoltzTraP2, band interpolation and Boltzmann transport (16 atoms, 8 bands, 793 irreducible k-points): 38 s on 4 vCPUs (AMD EPYC).", "Together these used 28 vCPU-minutes."]}}